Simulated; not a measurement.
{"formula": "Tl4HoTm3S8", "space_group": "R-3m", "property": "band gap", "method": {"name": "HSE06, without phonons or spin–orbit coupling, but for the values that name the coupling", "program": "our DFT code", "known_error": "In our tests on six semiconductors with 4f electrons in the core, HSE06's gap was narrower than the measured one, mostly an edge of absorption, by 0.35 eV on average and by up to 0.6."}, "notes": ["Whether the gap is direct is left open, since the calculated cell is nearly 4 copies of a smaller one, whose bands it folds together.", "Real 4f levels can lie within the gap, and absorb light below it.", "The remaining notes are on the crystal's structure and ground state.", "Ho and Tm are calculated as trivalent, with their 4f electrons held in the core, so those moments and levels are left out. Their PAW files are pslibrary's, regenerated with an added f projector that was set by agreement with VASP.", "Tm's empty 4f level may really lie below the conduction band, and narrow the gap.", "The ground state's values with spin–orbit coupling are our DFT code's without it, plus the changes that VASP finds in r²SCAN, since our DFT code can't add it with our PAW files that hold 4f electrons in the core."], "caution": "The crystal's structure or ground state is in some doubt; see the notes after the results.", "structure": {"cell": {"a": 7.869, "c": 22.393}, "sites": [["Tl", "3a", 0, 0, 0], ["Tl", "9e", 0.5, 0, 0], ["Ho", "3b", 0, 0, 0.5], ["Tm", "9d", 0.5, 0, 0.5], ["S", "6c", 0, 0, 0.2322], ["S", "18h", 0.1656, 0.8344, 0.1008]], "relaxed_in": "r²SCAN+rVV10", "starting_structure": "a calculated one from the Alexandria database"}, "values": {"band_gap_eV": 1.85, "gap_type": null, "least_direct_gap_eV": null, "band_gap_with_spin_orbit_eV": 1.73}, "ground_state": {"method": "r²SCAN+rVV10", "program": "our DFT code", "energy_above_hull_meV_per_atom": 0, "band_gap_eV": 1.52, "band_gap_with_spin_orbit_eV": 1.41, "magnetic_order_without_4f_moments": "none"}, "notes_on_the_results": {"notes": ["The gap with spin–orbit coupling is HSE06's, less the 0.12 eV that the coupling takes from the gap in VASP's r²SCAN on this structure. That is only an estimate, and may be too wide, since VASP's band edges weren't searched for. The coupling can't be added in our DFT code, since our PAW files with 4f electrons in the core are only scalar-relativistic.", "The remaining notes are on the crystal's structure and ground state.", "The ground state's band edges weren't searched for again with spin–orbit coupling, so its gap with that may be too wide."]}, "run_times": {"this_property": ["Our DFT code, HSE06 single point with band energies (16 atoms, 25 k-points, bands at 1 k-point): 95 s on 16 vCPUs (Intel Xeon)."]}}